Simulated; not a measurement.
{"formula": "Zr10In3Bi3", "space_group": "P-62m", "property": "plasma frequency and Fermi velocity", "method": {"name": "r²SCAN", "program": "The DFT code and BoltzTraP2 26.3.1", "known_error": "In our tests on 28 metals, its plasma frequencies missed the measured ones by 13% in the median and were mostly too high, most of all in the magnets Fe and FeSn, at 1.7 and 2.6 times the measured."}, "notes": ["BoltzTraP2 interpolated the bands from 324 irreducible k-points. The sums over the Fermi surface are at 300 K, without spin–orbit coupling. The plasma frequency is Drude's, unscreened. All electrons are taken to have one mean free path λ, which isn't calculated. Correlations that make electrons heavier are left out."], "structure": {"cell": {"a": 8.601, "c": 5.828}, "sites": [["Zr", "3f", 0.2489, 0, 0], ["Zr", "3g", 0.7579, 0, 0.5], ["Zr", "4h", "1/3", "2/3", 0.2453], ["In", "3f", 0.6115, 0, 0], ["Bi", "3g", 0.3947, 0, 0.5]], "relaxed_in": "r²SCAN", "starting_structure": "a calculated one, made by putting other elements into a structure from the Materials Project or the Crystallography Open Database and relaxing it with the learned potential PET-OMat"}, "values": {"plasma_frequency_eV": 2.29, "rms_fermi_velocity_1e5_m_per_s": 3.01, "resistivity_times_mean_free_path_1e-16_ohm_m2": 30.5, "lowest_plasma_frequency_eV": 1.93, "highest_plasma_frequency_eV": 2.89, "resistivity_times_mean_free_path_along_best_axis_1e-16_ohm_m2": 21.6, "resistivity_times_mean_free_path_along_worst_axis_1e-16_ohm_m2": 38.3}, "ground_state": {"method": "r²SCAN", "program": "dft", "energy_above_hull_meV_per_atom": 0, "magnetic_order": "none"}, "notes_on_the_results": {"notes": ["The plasma frequency is 1.93 eV in the ab plane and 2.89 along c, with a root mean square of 2.29. On their own k-mesh, these sums have 0.52 states per eV and atom at the Fermi level.", "The resistivity times λ is 38.3 × 10⁻¹⁶ Ω m² in the ab plane and 21.6 along c, with a harmonic mean of 30.5."]}, "run_times": {"this_property": ["r²SCAN single point with band energies, 7 runs (16 atoms, 175 k-points): from 12 s (bands at 35 k-points) to 68 s (bands at 320 k-points) on 16 vCPUs (AMD EPYC), summing to 5.4 min.", "BoltzTraP2, band interpolation and Boltzmann transport, 4 runs (16 atoms, 10 bands): from 2 s (35 irreducible k-points) to 4 s (324 irreducible k-points) on 4 vCPUs (AMD EPYC), summing to 12 s.", "Together these used 87 vCPU-minutes."]}}